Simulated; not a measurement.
{"material": "P6₃/mmc Ti₂AlN(0001) on Pm-3m SrMg(111)", "family": "joints between two conductors", "design": {"substrate": "SrMg", "film": "Ti2AlN", "fit": 1}, "method": "One abrupt interface between two stoichiometric slabs in vacuum, at 0 K, with the film strained to the substrate. Indices are on the axes of each space group's standard setting. Each crystal was relaxed beforehand in r²SCAN+rVV10 in VASP. The learned potential PET-MAD ranked its faces and endings, and with D3 chose the arrangement, and but for magnetic metals and some other magnets set the film's thinning and inner displacements and each slab's far face, which DFT holds as they are. r²SCAN+rVV10 in our DFT code (PAW, 480 eV, dipole correction) relaxed up to 6 Å on each side of the interface, and the same atoms of each slab alone, for up to three pairs of endings. The values are those of the pair with the highest work of separation less the cost of its two cuts, which is the potential's less what the bare slabs gain in DFT.", "check_against_measurements": {"summary": "The works were compared with published values for 30 pairs. The 6 pairs of solid elements, whose values rest on estimated surface energies, were 0.27 J/m² off (root mean square), but the 24 of a metal on a carbide, nitride or boride, mostly measured as liquid drops and then raised by 28% (the median by which the solid metals' calculated surface energies exceed their liquids' measured surface tensions), were 1.3 J/m² too high on average, and their differences hardly beat predicting none (1.15 against 1.26 J/m²). The work functions of 41 faces, nearly all of elements, were 0.31 eV off, and 0.11 eV too low on average. Works between other compounds, and the distance, are unchecked. About a fifth of the library was added after this comparison: most of its magnets, ordered alloys and semimetals, every crystal of over 24 atoms, and those with Pr, Nd or a noble gas.", "properties": {"work of separation": {"bar": "missed, with an error in a change of 1.18 J/m², against a bar of 0.45 and 1.44 for predicting no change", "least_change_taken_as_resolved": "1.45 J/m²"}, "contact potential": {"bar": "missed, with an error in a change of 0.41 eV, against a bar of 0.30 and 0.82 for predicting no change", "least_change_taken_as_resolved": "0.45 eV"}}}, "warnings": ["Nothing tests how far the two crystals would react in time, or whether this interface could be grown. Other faces, endings or oxygen contents can give very different values."], "caution": "Some of these results are doubtful; see the notes after them.", "substrate": {"formula": "SrMg", "space_group": "Pm-3m", "lattice_lengths_A": [4.179, 4.179, 4.179], "face": "(111)", "cells_in_the_ending": 1, "outer_planes_before_relaxing": "Mg, Sr at 1.2 Å, Mg at 2.4 Å", "on_the_relaxed_bare_face": "each element's outermost atom lies at a depth of 0.0 Å for Mg and 0.8 Å for Sr", "bare_work_function_eV": 2.98}, "film": {"formula": "Ti2AlN", "space_group": "P6_3/mmc", "lattice_lengths_A": [2.975, 2.975, 13.605], "face": "(0001)", "cells_in_the_ending": 1, "outer_planes_before_relaxing": "Ti, N at 1.2 Å, Ti at 2.3 Å", "on_the_relaxed_bare_face": "each element's outermost atom lies at a depth of 0.0 Å for Ti, 1.1 Å for N and 4.6 Å for Al", "note": "The lattice lengths are the unstrained crystal's, and the bare levels the strained film's.", "bare_work_function_eV": 4.87}, "fit": "4 cells of Ti₂AlN(0001) on 1 of SrMg(111), with [2-1-10] along [10-1], in 30.2 Å² and 42 atoms; the film is strained by −0.7% and −0.7% in the plane and +0.5% along its normal", "values": {"work_of_separation_J_per_m2": 2.41, "shortest_distance_across_A": 2.92, "contact_potential_eV": 1.88}, "standard_errors": {}, "definitions": {"work_of_separation_J_per_m2": "The energy to part the interface into two relaxed slabs, with the film still strained.", "shortest_distance_across_A": "The shortest distance between an atom of the substrate and one of the film.", "contact_potential_eV": "The film's work function less the substrate's, on the bare faces that join."}, "search": ["the learned potential PET-MAD, with D3's dispersion, relaxed 64 placings of 4 pairs of endings, and has a work of separation of 2.75 J/m² for this one", "SrMg ends, before relaxing and in one cell of its face, in Mg, Sr at 1.2 Å, Mg at 2.4 Å", "Ti₂AlN ends, before relaxing and in one cell of its face, in Ti, N at 1.2 Å, Ti at 2.3 Å"], "other_endings": ["in the same DFT with SrMg ending in Sr, Mg at 1.2 Å, Sr at 2.4 Å, which ranks 0.58 J/m² behind: contact potential +2.35 eV and work of separation 1.83 J/m², with a bare work function of 2.51 eV for SrMg and Ti–Mg nearest across (its joined cell's furthest atom, of Mg, moved 0.80 Å; less sure, for a slab that may have changed form)", "in the same DFT with Ti₂AlN ending in Al, Ti at 2.2 Å, which ranks 0.83 J/m² behind: contact potential +1.06 eV and work of separation 1.59 J/m², with a bare work function of 4.04 eV for Ti₂AlN and Al–Mg nearest across (its joined cell's furthest atom, of Mg, moved 1.87 Å; less sure, for a rearranged joined cell)"], "bonding": "shortest distance across 2.92 Å (Ti–Mg, the film's atom first); contacts within 1.17 times their covalent radii and 0.7 Å of both atoms' shortest: Ti–Mg 19.8 per nm² at 2.92–3.07 Å, Ti–Sr 3.3 per nm² at 3.32 Å", "structure": {"cell_A": [[5.91, 0.0, 0.0], [-2.955, 5.118, 0.0], [0.0, 0.0, 38.4]], "symbols": "Sr Mg Sr Mg Sr Mg Sr Mg Sr Mg Al Ti N Ti Al Ti N Ti Al Ti N Ti Al Ti N Ti Al Ti N Ti Al Ti N Ti Al Ti N Ti Al Ti N Ti", "substrate_atoms": 10, "positions_from_the_learned_potential_A": [[2.96, 1.7, 7.01], [-2.95, 5.12, 8.38], [0.0, 3.41, 9.41], [2.96, 1.7, 10.55], [2.96, 5.12, 11.86], [0.0, 3.41, 12.92], [2.95, 1.71, 14.25], [2.95, 5.12, 17.53], [-0.0, 3.41, 16.73], [2.95, 1.71, 17.69], [2.96, 1.72, 31.39], [1.48, 0.87, 29.16], [1.48, 2.57, 27.98], [2.96, 1.72, 26.81], [1.48, 0.87, 24.6], [2.95, 1.72, 22.38], [1.48, 2.58, 21.22], [1.47, 0.86, 20.07], [0.0, 1.72, 31.39], [4.43, 0.87, 29.16], [-1.48, 2.57, 27.98], [0.0, 1.72, 26.81], [4.43, 0.87, 24.6], [0.0, 1.72, 22.38], [-1.47, 2.58, 21.22], [4.44, 0.86, 20.07], [1.48, 4.28, 31.39], [0.0, 3.43, 29.16], [2.96, 0.02, 27.98], [1.48, 4.28, 26.81], [0.0, 3.43, 24.6], [1.48, 4.28, 22.38], [2.96, 0.01, 21.22], [-0.0, 3.43, 20.07], [-1.47, 4.28, 31.39], [2.96, 3.43, 29.16], [0.0, 0.02, 27.98], [-1.48, 4.28, 26.81], [2.96, 3.43, 24.6], [-1.47, 4.28, 22.38], [0.0, 0.01, 21.25], [2.95, 3.43, 20.07]], "relaxed_positions_A": [[2.96, 1.7, 7.01], [-2.95, 5.12, 8.38], [0.0, 3.41, 9.41], [2.96, 1.7, 10.55], [2.96, 5.12, 11.86], [-0.01, 3.42, 12.89], [2.94, 1.72, 14.21], [2.97, 5.12, 17.49], [-0.0, 3.42, 16.7], [2.94, 1.72, 17.66], [2.95, 1.72, 31.39], [1.47, 0.87, 29.16], [1.47, 2.57, 27.98], [2.95, 1.72, 26.81], [1.47, 0.87, 24.6], [2.95, 1.72, 22.35], [1.47, 2.57, 21.18], [1.47, 0.86, 20.04], [-0.01, 1.72, 31.39], [4.43, 0.87, 29.16], [-1.49, 2.57, 27.98], [-0.01, 1.72, 26.81], [4.43, 0.87, 24.6], [-0.0, 1.72, 22.35], [-1.48, 2.57, 21.17], [4.43, 0.86, 20.03], [1.47, 4.28, 31.39], [-0.01, 3.43, 29.16], [2.95, 0.02, 27.98], [1.47, 4.28, 26.81], [-0.01, 3.43, 24.6], [1.47, 4.28, 22.35], [2.95, 0.01, 21.17], [-0.0, 3.42, 20.02], [-1.48, 4.28, 31.39], [2.95, 3.43, 29.16], [-0.01, 0.02, 27.98], [-1.49, 4.28, 26.81], [2.95, 3.43, 24.6], [-1.48, 4.27, 22.35], [-0.0, 0.01, 21.2], [2.95, 3.43, 20.04]], "largest_force_eV_per_A": 0.018}, "notes_on_the_results": {"warnings": ["The joined cell has rearranged, moving an atom of Mg in SrMg by 2.0 Å, and another search could end elsewhere.", "The crystals have begun to react or mix, and the values include that. These atoms have lost at least half of their shortest bonds to their own crystal, and are bonded to the other: 1 Mg of SrMg (from Sr to Ti)."]}, "run_times": ["structure search with the learned potential PET-MAD and D3 (42 atoms): 87 s on 16 vCPUs (Intel Xeon).", "r²SCAN+rVV10 relaxation of a slab in our DFT code, 7 runs (10 to 42 atoms): 20 to 85 s each on 16 vCPUs (AMD EPYC, Intel Xeon).", "r²SCAN+rVV10 single point of a slab in our DFT code, 7 runs (10 to 42 atoms): 7 to 52 s each on 16 vCPUs (AMD EPYC)."]}